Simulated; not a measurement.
{"formula": "Rb3CaV2O8", "space_group": "C2/m", "property": "refractive index and optical absorption", "method": {"name": "r²SCAN by independent particles, moved to HSE06's gap, without excitons, local fields, phonons or spin–orbit coupling", "program": "dft", "known_error": "We have no test on magnets, and in our tests on 54 other crystals with direct gaps over 1.2 eV, it missed the refractive index measured below the gap by 3% on average."}, "notes": ["In a magnet one shift for all transitions is crude, and those within an ion's own shell, which colour many such crystals, are missing.", "The onsets share the error of HSE06's gap. We have no test on such magnets, and in our tests on 44 magnetic insulators of 3d metals HSE06 missed the measured gap by 0.7 eV on average.", "The remaining notes are on the crystal's structure and ground state.", "Where the moments lie on non-metals, the gap in r²SCAN can be far narrower than a hybrid functional's.", "r²SCAN can choose the wrong magnetic order, or give one to a crystal that really has none."], "caution": "The crystal's structure or ground state is in some doubt; see the notes after the results.", "structure": {"cell": {"a": 10.422, "b": 6.006, "c": 7.77, "beta": 97.32}, "sites": [["Rb", "2a", 0, 0, 0], ["Rb", "4i", 0.3252, 0, 0.3175], ["Ca", "2c", 0, 0, 0.5], ["V", "4i", 0.3528, 0, 0.7579], ["O", "4i", 0.1892, 0, 0.7077], ["O", "4i", 0.3887, 0, 0.9837], ["O", "8j", 0.0858, 0.2683, 0.3287]], "relaxed_in": "r²SCAN", "starting_structure": "a calculated one from the Alexandria database"}, "values": {"refractive_index_at_long_wavelengths": 1.93, "electronic_permittivity": 3.74, "refractive_index_at_589_nm": 2.26, "refractive_index_at_589_nm_by_polarisation": {"at 24° from c": 1.88, "along b": 1.9, "at 31° from a": 2.87}, "birefringence_at_long_wavelengths": 0.328, "birefringence_at_589_nm": 0.988, "abbe_number": null, "onset_of_direct_absorption_at_1_per_μm_eV": 2.33, "onset_above_band_gap_eV": 0.03, "onset_of_direct_absorption_at_10_per_μm_eV": 2.37, "direct_absorption_at_589_nm_per_μm": 0, "efficiency_of_an_ideal_solar_cell_0.5_μm_thick_by_direct_absorption_percent": 14.2}, "ground_state": {"method": "r²SCAN", "program": "dft", "energy_above_hull_meV_per_atom": 42, "magnetic_order": "antiferromagnetic", "kind_of_order_is_decided_in_this_method": false}, "notes_on_the_results": {"notes": ["Every transition is moved up by 0.94 eV, which makes the least direct gap 2.30 eV, as in HSE06. That is also its band gap.", "The transition across r²SCAN's least direct gap is forbidden or nearly so: its Kane energy 2|p|²/m is under 0.01 eV. No transition at that point up to 3.0 eV higher has a mean Kane energy of 1 eV. But absorption is strong just above that gap, so the transition across the least direct gap doesn't describe the edge.", "Some polarisation reaches 1 per μm at 2.31 eV, and at 2.52 eV all of them do, a spread of 0.21 eV. The first polarisation lies along b and the last at 24° from c, 90° apart.", "Up to 9 eV, the mean ε₂, smoothed by 0.1 eV, has 6 peaks, of which the lowest in energy and the most prominent are 5.0 at 2.5 eV, 4.3 at 5.6 eV, 3.4 at 7.0 eV and 4.0 at 8.8 eV.", "The mean index doesn't rise from 656 nm to 486, where it is 2.12 and 1.75, so it has no Abbe number.", "Sunlight (AM1.5G) offers 9.0 mA/cm² above the band gap of 2.30 eV, of which a film 500 nm thick on a mirror, with no reflection at its front, absorbs 7.7. With only the radiative loss of a perfect absorber with that gap, a film's efficiency would be 14.2%.", "The remaining notes are on the crystal's structure and ground state.", "The crystal's relaxation began in space group P-3m1 with 14 atoms in the primitive cell, and didn't keep that symmetry.", "The magnetic order is undecided, since the lowest states are too close to rank with confidence.", "The gap depends on the order: in r²SCAN and on the same k-points, another state, with a net moment of 1.0 μB per formula unit, has a gap that is 0.16 eV narrower.", "Against the structure on which the magnetic orders were first compared, the lowest one's relaxation strains the crystal by up to 7.5% and shifts atoms by up to 0.59 Å."]}, "run_times": {"this_property": ["HSE06 single point with band energies (28 atoms, 24 k-points, bands at 3 k-points, spin-polarised): 27 s on 32 vCPUs (AMD EPYC).", "r²SCAN single point with independent-particle optics (28 atoms, 72 k-points, 238 bands, k·p interpolation between the k-points, spin-polarised): 2.4 min on 16 vCPUs (Intel Xeon).", "r²SCAN single point with independent-particle optics (28 atoms, 72 k-points, 1 k-point for the optics, 68 empty bands, spin-polarised): 90 s on 16 vCPUs (Intel Xeon).", "Together these used 76 vCPU-minutes."]}}